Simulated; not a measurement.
{"formula": "Rb2Te", "space_group": "Fm-3m", "property": "Seebeck coefficient against doping and temperature", "of": {"carriers": "holes"}, "method": {"name": "Boltzmann equation at a constant relaxation time, on HSE06's bands with spin–orbit coupling, as our own script fitted them to its levels and r²SCAN's", "program": "The DFT code and BoltzTraP2 26.3.1", "known_error": "In our only tests with gaps over 1 eV in r²SCAN, on three oxides and TiCoSb, whose gaps reach 2.2 eV, it fell short of all 14 measured coefficients, typically by a third."}, "notes": ["BoltzTraP2 interpolated the bands from 37 k-points that symmetry leaves distinct, and misses further points near the edges by about 1 meV.", "Each mass is that of one parabolic band with as many holes and the same conductivity or Seebeck coefficient.", "While one sign of carrier conducts, the coefficient depends on how the relaxation time changes with energy, and not on its length. The second set of values has scattering in proportion to the density of states, which in doped crystals missed measurements by more, nearly always falling short, and sometimes had the wrong sign.", "Doping only moves the Fermi level in the static crystal's bands, which is crude at 10²¹ per cm³. Phonon drag and polarons are left out, and whether the crystal can be so doped or so heated isn't calculated.", "The remaining notes are on the crystal's structure and ground state.", "A real form can lie above another if it is made at high pressure or temperature. DFT can also misrank two forms, as r²SCAN puts rutile above anatase, and hcp Co above bcc.", "The gap in r²SCAN+rVV10 is typically 20 to 30% too narrow, by our tests.", "With spin–orbit coupling a gap in r²SCAN+rVV10 is usually too narrow, so it needn't be nearer the real one than the gap without."], "caution": "Some of these results are doubtful; see the notes after them.", "values": {"net_doping_per_cm3": [1e+18, 1e+19, 1e+20, 1e+21], "seebeck_coefficient_microvolt_per_K": {"300 K": [723, 525, 328, 144], "600 K": [785, 586, 388, 188], "900 K": [808, 609, 411, 210]}, "seebeck_coefficient_with_scattering_by_density_of_states_microvolt_per_K": {"300 K": [652, 453, 257, 73], "600 K": [753, 554, 356, 164], "900 K": [804, 605, 407, 212]}, "conductivity_over_relaxation_time_1e18_per_ohm_m_s": {"300 K": [0.0055, 0.055, 0.53, 4.1], "600 K": [0.0024, 0.024, 0.24, 2.1], "900 K": [0.0015, 0.015, 0.15, 1.3]}, "fermi_level_below_the_valence_band_top_eV": {"300 K": [-0.16, -0.1, -0.04, 0.03], "600 K": [-0.4, -0.28, -0.16, -0.03], "900 K": [-0.64, -0.46, -0.28, -0.1]}, "conductivity_mass_in_electron_masses": {"300 K": [5.1, 5.2, 5.3, 6.8], "600 K": [12, 12, 12, 14], "900 K": [19, 19, 19, 21]}, "seebeck_mass_in_electron_masses": {"300 K": [5.9, 5.9, 5.9, 5.7], "600 K": [4.8, 4.8, 4.7, 4.3], "900 K": [3.8, 3.8, 3.8, 3.5]}, "highest_power_factor_over_relaxation_time_1e10_W_per_m_K2_s": {"300 K": 9.2, "600 K": 7.3, "900 K": 5.8}, "doping_at_that_power_factor_per_cm3": {"300 K": 6e+20, "600 K": 9e+20, "900 K": 1e+21}, "seebeck_coefficient_at_that_power_factor_microvolt_per_K": {"300 K": 182, "600 K": 201, "900 K": 210}, "gap_of_these_bands_eV": 2.51}, "structure": {"cell": {"a": 8.476}, "sites": [["Rb", "8c", 0.25, 0.25, 0.25], ["Te", "4a", 0, 0, 0]], "relaxed_in": "r²SCAN+rVV10", "starting_structure": "a calculated one from the Materials Project"}, "ground_state": {"method": "r²SCAN+rVV10", "program": "dft", "energy_above_hull_meV_per_atom": 8, "magnetic_order": "none"}, "notes_on_the_results": {"notes": ["The holes are so heavy that they may hop rather than move in bands, which the calculation assumes.", "The bands are r²SCAN's, corrected by a fit to HSE06's own levels at 44 k-points. Near the edges the fit misses a point that is left out of it by about 1 meV, on average.", "The bands have a gap of 2.51 eV, against a gap of 2.16 eV in r²SCAN with spin–orbit coupling.", "Within 0.3 eV of their top, the valence bands have maxima at X (3 valleys), at L (4 valleys, 0.06 eV lower) and at Γ (one valley, 0.21 eV lower). Valleys with a barrier of under 15 meV between them count as one.", "The highest power factor is sought among the dopings of 10¹⁷ to 10²¹ per cm³ that give the coefficient the carriers' own sign, and leave the Fermi level within 0.5 eV of the gap. At 900 K it is still rising at one of those limits.", "The remaining notes are on the crystal's structure and ground state.", "The crystal lies 8 meV per atom above another structure of this formula, one from the Materials Project in space group Pnma."]}, "run_times": {"this_property": ["r²SCAN single point, 2 runs (3 atoms): 6 s (4×4×4 k-mesh) and 7 s (7×7×7 k-mesh) on 4 vCPUs (AMD EPYC).", "r²SCAN single point with band energies, 2 runs (3 atoms, 4×4×4 k-mesh): 6 s (bands at 12 k-points) and 7 s (bands at 33 k-points) on 4 vCPUs (AMD EPYC).", "r²SCAN+SOC single point with band energies, 4 runs (3 atoms, 4×4×4 k-mesh): from 10 s (bands at 8 k-points) to 17 s (bands at 43 k-points) on 4 vCPUs (Intel Xeon), summing to 49 s.", "Gaussian-process model of a hybrid's correction to the bands, 3 runs: 1 to 2 s each on 4 vCPUs (AMD EPYC), summing to 4 s.", "HSE06+SOC single point with band energies, 2 runs (3 atoms, 4×4×4 k-mesh, light settings): 51 s (bands at 8 k-points) and 61 s (bands at 28 k-points) on 16 vCPUs (Intel Xeon).", "BoltzTraP2, band interpolation and Boltzmann transport (3 atoms, 4 bands, 37 irreducible k-points): 5 s on 4 vCPUs (AMD EPYC).", "BoltzTraP2, band interpolation and search for valleys (3 atoms, 4 bands, 37 irreducible k-points): 3 s on 4 vCPUs (AMD EPYC).", "Together these used 36 vCPU-minutes."]}}